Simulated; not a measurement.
{"formula": "Co5B16", "space_group": "Pmma", "property": "lattice thermal conductivity", "of": {"temperature_K": 300}, "method": {"name": "the phonons' Boltzmann equation with three-phonon, four-phonon and isotope scattering but none by electrons, and wave-like tunnelling between branches, on forces from r²SCAN", "program": "The DFT code, phono3py 4.13 and FourPhonon 1.3, with our own scripts for the force constants", "known_error": "In our test on six metals, against the lattice's part in published calculations that have the electrons' scattering, three came within 15% and three were about 2 to 4 times too high, and four carbides and nitrides that we checked for their high values were 4 to 9 times too high."}, "notes": ["The conductivity is a mean over directions, for the perfect lattice as it is at 0 K, whether or not that survives to this temperature.", "The force constants were fitted to the forces in 36 randomly displaced supercells, without the long-range forces of Born charges, which need a gap.", "In r²SCAN the crystal has no gap, or one of under 0.1 eV. Heat that electrons carry, which is most of a good metal's, is left out, and so is their scattering of phonons. In our test, InAs, InSb and black phosphorus, whose calculated gaps are under 0.1 eV, came within 13% of their measured conductivities. Cu, TiC and θ-TaN came within 15% of the lattice's part in published calculations that have that scattering, but W was 4 times as high. Al was about 2 to 3.5 times as high as published even without it. TiN, HfN, TaC and NbC, which were checked for their high values, were 4 to 9 times as high as published lattice parts.", "The strongest bonds set the cubic forces' share, which says little of a loosely held atom.", "The carriers' medians are weighted by the heat that each mode carries, and that of the free path needn't be the product of the other two. These medians follow whichever modes still carry the heat, so more scattering can raise them.", "Branches are counted from the lowest at each wavevector.", "The phonons' mesh has 105 wavevectors, and a listed mode's share of the heat is that of all its equivalent wavevectors together. The modes nearest Γ also stand for the longer waves that the mesh misses, so their shares, and those of the lowest frequencies, depend on the mesh.", "Tunnelling between branches is in the conductivity, and is left out of the shares of the heat and of the medians.", "An element's sites are numbered in the order in which the structure lists them.", "The heat capacity and the diffusivity too are the vibrations' alone.", "The supercells' electrons are smeared by 0.2 eV, which weakens any anomaly that comes from the Fermi surface.", "Wavevectors q are in the reciprocal axes of the conventional cell.", "The remaining notes are on the crystal's structure and ground state.", "r²SCAN puts the magnetic metals Cr, Fe and Co too low in energy beside many of their compounds, so one that has been made can seem unstable, most of all where that element is among its competing phases."], "structure": {"cell": {"a": 18.946, "b": 2.92, "c": 5.426}, "sites": [["Co", "2a", 0, 0, 0], ["Co", "4i", 0.1539, 0, 0.4285], ["Co", "4j", 0.1834, 0.5, 0.0488], ["B", "2e", 0.25, 0, 0.2142], ["B", "2f", 0.25, 0.5, 0.3905], ["B", "4i", 0.0686, 0, 0.6945], ["B", "4i", 0.105, 0, 0.0168], ["B", "4i", 0.1619, 0, 0.7889], ["B", "4j", 0.009, 0.5, 0.7073], ["B", "4j", 0.0713, 0.5, 0.4933], ["B", "4j", 0.077, 0.5, 0.1778], ["B", "4j", 0.2026, 0.5, 0.668]], "relaxed_in": "r²SCAN", "starting_structure": "a calculated one from the Materials Project"}, "values": {"conductivity_W_per_m_K": 15, "conductivity_by_axis_W_per_m_K": {"a": 11, "b": 19, "c": 15}, "isotopically_pure_conductivity_W_per_m_K": 16, "conductivity_in_100_nm_grains_W_per_m_K": 9.1, "conductivity_by_axis_within_one_100_nm_grain_W_per_m_K": {"a": 6.0, "b": 13, "c": 8.6}, "frequency_below_which_heat_is_carried_in_100_nm_grains_cm-1": {"50%": 142, "90%": 417}, "percent_of_heat_by_the_lowest_three_branches_in_100_nm_grains": 40, "lattice_thermal_diffusivity_mm2_per_s": 4.4, "isochoric_heat_capacity_MJ_per_m3_K": 3.44, "heat_carriers": {"median_free_path_nm": 73, "median_speed_km_per_s": 5.0, "median_lifetime_ps": 14, "percent_of_heat_capacity_that_carries_half_the_heat": 0.68}, "frequency_below_which_heat_is_carried_cm-1": {"50%": 113, "90%": 260}, "percent_of_heat_by_frequency_cm-1": {"0 to 100": 26, "100 to 150": 47, "150 to 200": 10, "200 to 250": 6, "250 to 300": 3, "300 to 350": 1, "350 to 400": 1, "400 to 450": 2, "over 450": 5}, "percent_of_heat_by_branch": {"1": 21, "2": 19, "3": 14, "4": 6, "5": 6, "6": 6, "7 to 126": 29}, "modes_that_carry_the_most_heat": [{"branch": 3, "at": "q = (0, 0, 1/5)", "equivalent_wavevectors": 2, "frequency_cm-1": 114, "speed_km_per_s": 8.0, "lifetime_ps": 23, "percent_of_heat": 5.1}, {"branch": 1, "at": "q = (1/3, 0, 1/5)", "equivalent_wavevectors": 4, "frequency_cm-1": 78, "speed_km_per_s": 5.4, "lifetime_ps": 27, "percent_of_heat": 4.8}, {"branch": 2, "at": "q = (1/3, 1/7, 0)", "equivalent_wavevectors": 4, "frequency_cm-1": 107, "speed_km_per_s": 5.7, "lifetime_ps": 15, "percent_of_heat": 4.4}, {"branch": 1, "at": "q = (1/3, 1/7, 0)", "equivalent_wavevectors": 4, "frequency_cm-1": 99, "speed_km_per_s": 5.0, "lifetime_ps": 18, "percent_of_heat": 4.1}, {"branch": 6, "at": "q = (1/3, 0, 0)", "equivalent_wavevectors": 2, "frequency_cm-1": 118, "speed_km_per_s": 8.9, "lifetime_ps": 26, "percent_of_heat": 4.0}, {"branch": 2, "at": "q = (1/3, 0, 1/5)", "equivalent_wavevectors": 4, "frequency_cm-1": 85, "speed_km_per_s": 5.8, "lifetime_ps": 18, "percent_of_heat": 3.6}, {"branch": 1, "at": "q = (1/3, 1/7, 1/5)", "equivalent_wavevectors": 8, "frequency_cm-1": 105, "speed_km_per_s": 3.9, "lifetime_ps": 16, "percent_of_heat": 3.0}, {"branch": 2, "at": "q = (0, 1/7, 0)", "equivalent_wavevectors": 2, "frequency_cm-1": 104, "speed_km_per_s": 6.0, "lifetime_ps": 15, "percent_of_heat": 2.8}], "heat_capacity_weighted_anharmonic_linewidth_percent_of_frequency": 0.85, "cubic_forces_at_classical_thermal_displacements_percent_of_harmonic": 15, "four_phonon_percent_of_heat_carrying_phonons_scattering": 3, "tunnelling_percent_of_conductivity": 3}, "ground_state": {"method": "r²SCAN", "program": "dft", "energy_above_hull_meV_per_atom": 30, "magnetic_order": "none"}, "notes_on_the_results": {"notes": ["The conductivity would be 3% higher without four-phonon scattering, and 1% lower in the relaxation-time approximation.", "Our own correction for the longest sound waves, which phono3py's mesh samples poorly, gives 18% of the conductivity.", "The grains' walls are taken to scatter every phonon. The conductivity in grains includes 0.46 W/(m K) of tunnelling, which was calculated again with the walls' scattering added to the modes' widths. The values by axis within one grain include tunnelling.", "By the fitted force constants, the lowest optical mode at Γ is 78 cm⁻¹, moving the atoms mostly along c, with 64% of its kinetic energy on Co (24% on Co3 and 22% on Co2) and 36% on B; and the lowest mode of the waves that double the cell, at q = (1/2, 0, 0), is 46 cm⁻¹, moving the atoms mostly along c, with 64% of its kinetic energy on Co (26% on Co3 and 25% on Co2) and 36% on B. A mode can be low because its atoms are heavy, so these shares needn't show which atom is held most loosely.", "A separate calculation of its harmonic spectrum, by frozen waves, found no imaginary mode at its own wavevectors."]}, "run_times": {"this_property": ["Drawing of randomly displaced supercells: 3 s on 4 vCPUs (AMD EPYC).", "r²SCAN single point, 40 runs: from 49 s (126 atoms, 24 k-points) to 3.6 min (210 atoms, 18 k-points) on 16 vCPUs, summing to 74 min.", "phono3py and FourPhonon, phonon Boltzmann transport with three-phonon scattering and randomly sampled four-phonon processes, after a fit of force constants to given forces (42 atoms, 105 three-phonon q-points): 12 min on 16 vCPUs (AMD EPYC).", "Together these used 23 vCPU-hours."]}}